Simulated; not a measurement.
{"formula": "La5Au4Zn", "space_group": "P4/mmm", "property": "electric field gradients and quadrupole couplings", "method": {"name": "r²SCAN", "program": "dft", "known_error": "In our tests on 74 crystals, 83 quadrupole couplings of various elements lay typically 10% from the measured ones, and within 25% four times in five, though small ones can be far off."}, "notes": ["Spin–orbit coupling is left out, which can move the gradients at and beside Au. In our tests it moved some heavy elements' by next to nothing, and Bi's in Bi₂Se₃ by over half."], "caution": "Some of these results are doubtful; see the notes after them.", "values": {"sites": null}, "structure": {"cell": {"a": 3.777, "c": 18.749}, "sites": [["La", "1a", 0, 0, 0], ["La", "2g", 0, 0, 0.2006], ["La", "2g", 0, 0, 0.4015], ["Au", "2h", 0.5, 0.5, 0.0998], ["Au", "2h", 0.5, 0.5, 0.3026], ["Zn", "1d", 0.5, 0.5, 0.5]], "relaxed_in": "r²SCAN", "starting_structure": "a calculated one from the Alexandria database"}, "ground_state": {"method": "r²SCAN", "program": "dft", "energy_above_hull_meV_per_atom": 49, "magnetic_order": "none"}, "notes_on_the_results": {"notes": ["The gradients are for atoms at rest. Vzz is the tensor's principal value of largest size, in 10²¹ V/m², and η its asymmetry. C_Q is the size of eQVzz/h, for ¹⁹⁷Au, which has spin 3/2 and Q = +547 mb (Stone, IAEA, INDC(NDS)-0833, 2021). A site's number counts its element's sites in the structure's order. None is given as a value, since a gradient at Au didn't settle.", "The gradient at Au1 didn't settle, since its Vzz of about +0.39 changes by 0.48 on a coarser mesh of k-points.", "At Au2, Vzz = −3.73 along c and η = 0, so ¹⁹⁷Au has C_Q = 49.3 MHz and its NQR line at 24.7 MHz.", "By Löwdin's projections, Au2's d orbitals hold 9.60 electrons, and dxy + dx²−y² − (dxz + dyz)/2 − dz² is 0.00, with z along the axis of Vzz. These counts move charge from anions to cations, so they compare only between sites with like neighbours, and to about 0.03 electron. A positive imbalance makes Vzz more positive, but uneven p orbitals, which aren't counted, often outweigh it.", "Vzz at other sites: La1 +0.46, La2 −0.28, La3 +2.87, Zn +1.90.", "At another element's site that isn't called unsure, a coarser mesh of k-points may change the gradient by up to a quarter, or by 0.04 × 10²¹ V/m² where it is small."]}, "run_times": {"this_property": ["r²SCAN single point with electric field gradients, 2 runs (10 atoms, 800 eV cutoff): 55 s (864 k-points) and 80 s (1,452 k-points) on 16 vCPUs (AMD EPYC).", "r²SCAN single point (10 atoms, 507 k-points): 39 s on 4 vCPUs (AMD EPYC).", "Together these used 39 vCPU-minutes."]}}